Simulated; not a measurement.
{"formula": "Tl2CdSnSe4", "space_group": "I-42m", "property": "the band gap in LAK, TASK, mTASK or HLE17, semilocal stand-ins for a hybrid", "method": {"name": "a meta-GGA made for gaps, starting from the crystal as relaxed in r²SCAN+rVV10", "program": "VASP 6.6.1", "settings": {"functional": "TASK"}, "run_in": "TASK", "in_general": "Each meta-GGA is self-consistent on the ground state's structure and magnetic order, without spin–orbit coupling. Against measured gaps, our mean signed errors for s–p semiconductors and for insulators over 4.5 eV were: TASK +0.1 and −0.5 eV, mTASK +0.4 and +0.5, LAK −0.2 and −2.4, HLE17 −0.3 and −1.7, and r²SCAN −0.6 and −2.5. All were low for oxides with empty d shells, and TASK averaged −0.7 in oxides and fluorides. VASP gives the levels, and our own scripts find the band edges. Any check in GPAW calls Libxc through a wrapper of our own for LAK and HLE17, and makes some of its PAW files afresh.", "caveats": ["With Tl, Pb or Bi, TASK's gaps lay 0.9 eV over the measured ones on average in our 15 tests, partly for want of spin–orbit coupling."]}, "notes": ["With Tl, Pb or Bi, TASK's gaps lay 0.9 eV over the measured ones on average in our 15 tests, partly for want of spin–orbit coupling."], "structure": {"cell": {"a": 8.045, "c": 6.885}, "sites": [["Tl", "4c", 0, 0.5, 0], ["Cd", "2a", 0, 0, 0], ["Sn", "2b", 0, 0, 0.5], ["Se", "8i", 0.1739, 0.1739, 0.2655]], "relaxed_in": "r²SCAN+rVV10", "starting_structure": "a calculated one, made by putting other elements into a structure from the Materials Project or the Crystallography Open Database and relaxing it with the learned potential PET-OMat"}, "values": {"band_gap_in_TASK_in_eV": 1.77, "excess_of_the_least_direct_gap_over_the_band_gap_in_TASK_in_eV": 0.03}, "notes_on_the_results": {"notes": ["Band gap in TASK, by VASP, on the structure that r²SCAN+rVV10 gave: 1.77 eV, indirect, from the zone-boundary point k = (1, 0, 0) to a point near k = (0.5, 0.5, 0.28). The least direct gap is 1.80 eV, at the zone-boundary point k = (1, 0, 0). Here k is in the reciprocal axes of the conventional cell.", "Band gap in r²SCAN+rVV10 itself, by our DFT code in the ground state: 0.92 eV, direct, at the zone-boundary point k = (1, 0, 0)."]}, "run_times": {"this_calculation": ["VASP, TASK ground state and band-edge search (8 atoms, 5×5×5 k-mesh): 1.9 min on 16 vCPUs (AMD EPYC)."]}}